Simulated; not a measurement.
{"formula": "Pd6Cu2Ge", "space_group": "C2/m", "property": "plasma frequency and Fermi velocity", "method": {"name": "r²SCAN", "program": "The DFT code and BoltzTraP2 26.3.1", "known_error": "In our tests on 28 metals, its plasma frequencies missed the measured ones by 13% in the median and were mostly too high, most of all in the magnets Fe and FeSn, at 1.7 and 2.6 times the measured."}, "notes": ["BoltzTraP2 interpolated the bands from 3302 irreducible k-points. The sums over the Fermi surface are at 300 K, without spin–orbit coupling. The plasma frequency is Drude's, unscreened. All electrons are taken to have one mean free path λ, which isn't calculated. Correlations that make electrons heavier are left out."], "structure": {"cell": {"a": 8.252, "b": 3.986, "c": 7.913, "beta": 101.67}, "sites": [["Pd", "4i", 0.0098, 0, 0.3166], ["Pd", "4i", 0.3376, 0, 0.4446], ["Pd", "4i", 0.3481, 0, 0.0959], ["Cu", "4i", 0.3133, 0, 0.7623], ["Ge", "2a", 0, 0, 0]], "relaxed_in": "r²SCAN", "starting_structure": "a calculated one from the Alexandria database"}, "values": {"plasma_frequency_eV": 4.18, "rms_fermi_velocity_1e5_m_per_s": 4.93, "resistivity_times_mean_free_path_1e-16_ohm_m2": 15.4, "lowest_plasma_frequency_eV": 3.63, "highest_plasma_frequency_eV": 4.89, "resistivity_times_mean_free_path_along_best_axis_1e-16_ohm_m2": 11.9, "resistivity_times_mean_free_path_along_worst_axis_1e-16_ohm_m2": 19.0}, "ground_state": {"method": "r²SCAN", "program": "dft", "energy_above_hull_meV_per_atom": 38, "magnetic_order": "none"}, "notes_on_the_results": {"notes": ["The plasma frequency is 4.89 eV at 15° from c, 3.92 at 15° from the normal to the bc plane and 3.63 along b, with a root mean square of 4.18. On their own k-mesh, these sums have 0.39 states per eV and atom at the Fermi level.", "The resistivity times λ is 11.9 × 10⁻¹⁶ Ω m² at 15° from [10−1], 17.2 at 13° from [101] and 19.0 along b, with a harmonic mean of 15.4."]}, "run_times": {"this_property": ["r²SCAN single point with band energies, 11 runs (9 atoms, 384 k-points): from 14 s (bands at 164 k-points) to 25 s (bands at 431 k-points) on 16 vCPUs (AMD EPYC), summing to 3.4 min.", "BoltzTraP2, band interpolation and Boltzmann transport, 3 runs (9 atoms, 6 bands): from 8 s (164 irreducible k-points) to 13 s (1,214 irreducible k-points) on 4 vCPUs (AMD EPYC), summing to 29 s.", "BoltzTraP2, band interpolation and Boltzmann transport (9 atoms, 6 bands, 3,302 irreducible k-points): 33 s on 32 vCPUs (Intel Xeon).", "Together these used 73 vCPU-minutes."]}}